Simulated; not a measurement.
{"formula": "CaPtGa3", "space_group": "Cmcm", "property": "electric field gradients and quadrupole couplings", "method": {"name": "r²SCAN", "program": "dft", "known_error": "These runs use's own PAW data, which differ from the ground state's."}, "notes": ["The gradients are for atoms at rest. Vzz is the tensor's principal value of largest size. A coupling is the size of eQVzz/h, for the isotope's tabulated quadrupole moment Q (Stone, IAEA, INDC(NDS)-0833, 2021). A site's number counts its element's sites in the structure's order.", "Spin–orbit coupling is left out, which can move the gradients at and beside Pt. In our tests it moved some heavy elements' by next to nothing, and Bi's in Bi₂Se₃ by over half.", "We haven't compared a gradient at Pt with measurement, so the known error doesn't cover it."], "caution": "Some of these results are doubtful; see the notes after them.", "values": {"sites": {"Ca": {"Vzz_1e21_V_per_m2": -1.29, "asymmetry": 0.4, "isotope": "43Ca", "quadrupole_coupling_size_MHz": 1.27, "highest_NQR_line_MHz": 0.268}, "Pt": {"Vzz_1e21_V_per_m2": 10.9, "asymmetry": 0.27, "Vzz_axis": "along c"}, "Ga1": {"Vzz_1e21_V_per_m2": -4.39, "asymmetry": 0.43, "isotope": "69Ga", "quadrupole_coupling_size_MHz": 18.1, "highest_NQR_line_MHz": 9.35}, "Ga2": {"Vzz_1e21_V_per_m2": 2.49, "asymmetry": 0.18, "isotope": "69Ga", "quadrupole_coupling_size_MHz": 10.3, "highest_NQR_line_MHz": 5.17}}}, "structure": {"cell": {"a": 6.267, "b": 10.354, "c": 5.869}, "sites": [["Ca", "4c", 0, 0.2342, 0.25], ["Pt", "4c", 0, 0.8949, 0.25], ["Ga", "4c", 0, 0.6602, 0.25], ["Ga", "8e", 0.2778, 0, 0]], "relaxed_in": "r²SCAN", "starting_structure": "a guess, made by putting other elements into another crystal's structure, and relaxing or resizing it with learned potentials"}, "ground_state": {"method": "r²SCAN", "program": "dft", "energy_above_hull_meV_per_atom": 0, "magnetic_order": "none"}, "notes_on_the_results": {"notes": ["By Löwdin's projections in the DFT code, Pt's d orbitals hold 9.03 electrons, and dxy + dx²−y² − (dxz + dyz)/2 − dz² is −0.06, with z along the axis of Vzz. These counts move charge from anions to cations, so they compare only between sites with like neighbours, and to about 0.03 electron. A positive imbalance makes Vzz more positive, but uneven p orbitals, which aren't counted, often outweigh it.", "The gradient at Pt is what is left of large parts that cancel.", "At Ca, Ga1 and Ga2, a coarser mesh of k-points may change the gradient by up to a quarter, or by 0.04 × 10²¹ V/m² where it is small.", "The remaining notes are on the crystal's structure and ground state.", "Learned potentials relaxed some other structures of this formula and put them higher, and DFT didn't calculate them, so one may still be lower."]}, "run_times": {"this_property": ["r²SCAN single point with electric field gradients (10 atoms, 2,048 k-points): 76 s on 4 vCPUs (Intel Xeon).", "r²SCAN single point with electric field gradients on a coarser k-mesh as a check (10 atoms, 1,024 k-points): 85 s on 4 vCPUs (Intel Xeon).", "r²SCAN single point (10 atoms, 448 k-points): 24 s on 4 vCPUs (AMD EPYC).", "Together these used 12 vCPU-minutes."]}}